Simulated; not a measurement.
{"formula": "Sr3AlSbO7", "space_group": "I4mm", "property": "infrared spectrum", "method": {"name": "r²SCAN, from the harmonic vibrations at Γ and the Born charges", "program": "dft", "known_error": "In our tests of r²SCAN on 200 measured infrared and Raman lines of 41 crystals, half of the frequencies were within 1.6% and nine in ten within 7%, soft ones worst, but no intensity was compared with a measurement."}, "notes": ["By symmetry, the optical modes are 2B1, seen in Raman spectra alone; and 9A1 + 11E, seen in both Raman and infrared spectra.", "Only a few kinds of bond are examined in naming a mode's motion, so it may also stretch others.", "The lines are at their harmonic, transverse frequencies. Stability away from Γ wasn't calculated. Intensities are areas, averaged over directions and for a mole of the formula as it's written. A relative one has the largest as 100, and is null where symmetry forbids the line. Brackets give the direction of the field that is absorbed. Only the main shares of the kinetic energy are given.", "The values leave out spin–orbit coupling.", "The remaining notes are on the crystal's structure and ground state.", "The gap in r²SCAN is typically 20 to 30% too narrow, by our tests."], "caution": "Some of these results are doubtful; see the notes after them.", "structure": {"cell": {"a": 3.881, "c": 20.922}, "sites": [["Sr", "2a", 0, 0, 0], ["Sr", "2a", 0, 0, 0.1633], ["Sr", "2a", 0, 0, 0.3734], ["Al", "2a", 0, 0, 0.5749], ["Sb", "2a", 0, 0, 0.7774], ["O", "2a", 0, 0, 0.4859], ["O", "2a", 0, 0, 0.6859], ["O", "2a", 0, 0, 0.8732], ["O", "4b", 0, 0.5, 0.0837], ["O", "4b", 0, 0.5, 0.2829]], "relaxed_in": "r²SCAN", "starting_structure": "a calculated one, made by putting other elements into a structure from the Materials Project or the Crystallography Open Database and relaxing it with the learned potential PET-OMat"}, "values": {"infrared_active_lines": 20, "strongest_line_cm-1": 372, "its_intensity_km_per_mol": 1756, "total_intensity_km_per_mol": 8842, "highest_polar_longitudinal_frequency_cm-1": 871, "lines": [{"frequency_cm-1": 83, "symmetry": "E (⊥ c)", "relative_intensity": 2, "raman_active": true, "kinetic_energy": "Sr 63%, Sb 17%, O 16%"}, {"frequency_cm-1": 113, "symmetry": "E (⊥ c)", "relative_intensity": 2, "raman_active": true, "kinetic_energy": "Sr 94%"}, {"frequency_cm-1": 115, "symmetry": "A1 (∥ c)", "relative_intensity": 13, "raman_active": true, "kinetic_energy": "Sr 36%, Sb 33%, O 26%"}, {"frequency_cm-1": 136, "symmetry": "E (⊥ c)", "relative_intensity": 13, "raman_active": true, "kinetic_energy": "Sr 66%, Sb 23%"}, {"frequency_cm-1": 179, "symmetry": "A1 (∥ c)", "relative_intensity": 0, "raman_active": true, "kinetic_energy": "Sr 90%"}, {"frequency_cm-1": 196, "symmetry": "E (⊥ c)", "relative_intensity": 58, "raman_active": true, "kinetic_energy": "O 66%, Sr 22%"}, {"frequency_cm-1": 209, "symmetry": "A1 (∥ c)", "relative_intensity": 3, "raman_active": true, "kinetic_energy": "Sr 94%"}, {"frequency_cm-1": 234, "symmetry": "E (⊥ c)", "relative_intensity": 11, "raman_active": true, "kinetic_energy": "O 94%"}, {"frequency_cm-1": 241, "symmetry": "B1", "relative_intensity": null, "raman_active": true, "kinetic_energy": "O 100%"}, {"frequency_cm-1": 248, "symmetry": "A1 (∥ c)", "relative_intensity": 13, "raman_active": true, "kinetic_energy": "Al 40%, O 36%, Sr 24%"}, {"frequency_cm-1": 279, "symmetry": "E (⊥ c)", "relative_intensity": 19, "raman_active": true, "kinetic_energy": "O 93%"}, {"frequency_cm-1": 295, "symmetry": "E (⊥ c)", "relative_intensity": 54, "raman_active": true, "kinetic_energy": "O 80%"}, {"frequency_cm-1": 305, "symmetry": "E (⊥ c)", "relative_intensity": 3, "raman_active": true, "kinetic_energy": "O 86%"}, {"frequency_cm-1": 345, "symmetry": "B1", "relative_intensity": null, "raman_active": true, "kinetic_energy": "O 100%"}, {"frequency_cm-1": 360, "symmetry": "A1 (∥ c)", "relative_intensity": 42, "raman_active": true, "kinetic_energy": "O 65%, Sb 23%"}, {"frequency_cm-1": 372, "symmetry": "E (⊥ c)", "relative_intensity": 100, "raman_active": true, "kinetic_energy": "Al 62%, O 37%", "motion": "stretches Al–O"}, {"frequency_cm-1": 511, "symmetry": "A1 (∥ c)", "relative_intensity": 54, "raman_active": true, "kinetic_energy": "O 77%, Al 21%"}, {"frequency_cm-1": 540, "symmetry": "E (⊥ c)", "relative_intensity": 3, "raman_active": true, "kinetic_energy": "O 100%", "motion": "stretches Al–O"}, {"frequency_cm-1": 599, "symmetry": "A1 (∥ c)", "relative_intensity": 22, "raman_active": true, "kinetic_energy": "O 96%"}, {"frequency_cm-1": 613, "symmetry": "A1 (∥ c)", "relative_intensity": 6, "raman_active": true, "kinetic_energy": "O 88%", "motion": "stretches Sb–O and Al–O"}, {"frequency_cm-1": 728, "symmetry": "A1 (∥ c)", "relative_intensity": 2, "raman_active": true, "kinetic_energy": "O 86%", "motion": "stretches Sb–O"}, {"frequency_cm-1": 815, "symmetry": "E (⊥ c)", "relative_intensity": 83, "raman_active": true, "kinetic_energy": "O 94%", "motion": "stretches Sb–O"}]}, "ground_state": {"method": "r²SCAN", "program": "dft", "energy_above_hull_meV_per_atom": 50, "magnetic_order": "none"}, "notes_on_the_results": {"notes": ["The second strongest line, at 815 cm⁻¹, is 83% as strong as the strongest, so a small error could make them change places.", "The Born charges, as means over directions and each element's atoms, are 2.47 for Sr, 3.10 for Al, 4.83 for Sb and −2.19 for O. A line's dipole needn't follow from the mean Born charges, since their principal values run from −3.66 to −1.54 for O."]}, "run_times": {"this_property": ["r²SCAN DFPT Γ-point phonons, permittivity and Born charges with their ground state (12 atoms, 100 k-points, further k-points of its own for the field's response): 49 s on 16 vCPUs (Intel Xeon)."]}}